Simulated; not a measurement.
{"material": "amorphous SiO₂/largely crystalline HfO₂ with an oxide layer of 50% Nb and 50% Sc", "family": "dipole layers between amorphous silica and largely crystalline hafnia", "design": {"dopant": "Sc", "codopant": "Nb", "share": 50}, "added_cations_1e14_per_cm2": {"Nb": 3.63, "Sc": 3.63}, "method": "Learned potentials made this structure. NEP89 quenched the two films, and PET-MAD relaxed them, and then, with every mass set to 25 u, melted the middle of the stack at 5000 K, held it at 3200 K for 4.5 ps, cooled it to 1400 K in 9 ps and then to 100 K, and relaxed it. r²SCAN at 500 eV (PAW, Γ point, dipole correction) then relaxed it for up to 12 steps, towards 0.12 eV/Å. Atoms tagged 0 stayed where the potentials put them, and those tagged 2 moved as one body. The undoped stacks' and crystalline oxides' values were calculated beforehand in the DFT code, with the same PAW files. A threshold shift is the vacuum step of a blank, which is the same stack with a layer of HfO₂, less this stack's.", "check_against_measurements": "This method missed its check: for six elements, differences between mean shifts were 0.32 V off, where 0.25 was allowed and predicting no change gives 0.44. That supports a large change's direction, and not its size. The other quantities are unchecked. No measured shift was compared for Nb. Measured with Sc alone, in other stacks: −0.05 V for a whole film of its oxide, with fixed charge taken out (Adachi et al., ECS Transactions 11(4), 157, 2007).", "limits": "There is no silicon channel, gate metal or fixed charge, and the layer was put at the interface by hand. The potentials have no explicit long-range electrostatics. PET-MAD's energies favour large dipoles more than r²SCAN's do, so it probably exaggerates differences between layers. The slab's free faces can set its gap. The melt's height is fixed by an assumed volume for each oxide, which the added thickness mostly repeats.", "note": "This is one small glass. Its step scatters from glass to glass by 0.6 to 1.2 V, depending on the layer, so only the mean of many is a prediction. A state's shares are as the DFT code divides it among the atoms, and another division would give other shares.", "zero_of_the_shifts": "The blank only adds HfO₂ to HfO₂, which should shift nothing, yet its vacuum step lies 0.26 ± 0.05 V from that of the stack with no layer, for an unknown cause. So the zero of these shifts is unsure by about that much, and those from the blank were mostly more negative than the measured ones. This layer's mean shift is negative from the blank and positive from the stack with no layer, so the calculation doesn't show which way it moves a threshold.", "threshold_shift_of_all_cells_V": {"mean": -0.1, "standard_error": 0.065, "cells": 128, "mean_from_the_stack_with_no_layer": 0.164}, "r2SCAN": {"vacuum_step_hafnia_less_silica_eV": -1.682, "slab_gap_eV": 3.033, "highest_filled_state_shares": {"O": 0.94, "Si": 0.0, "Hf": 0.06, "Sc": 0.0, "Nb": 0.0}, "lowest_empty_state_shares": {"O": 0.34, "Si": 0.0, "Hf": 0.07, "Sc": 0.01, "Nb": 0.58}, "threshold_shift_V": 0.09, "largest_force_left_eV_per_angstrom": 0.12, "dopants": {"Nb": {"effective_coordination_number": 4.71, "oxygen_bond_angstrom": 1.913, "share_of_its_oxygens_on_Si": 0.22, "share_of_its_oxygens_on_Hf": 0.67}, "Sc": {"effective_coordination_number": 4.55, "oxygen_bond_angstrom": 2.065, "share_of_its_oxygens_on_Si": 0.47, "share_of_its_oxygens_on_Hf": 0.47}}, "Si_O_Si_bridges": 43, "oxygens_on_one_Si": 10, "O_O_bonds": 0}, "structure_from_the_learned_potentials": {"cell_angstrom": [10.5, 10.5, 29.0], "elements": "O O O Si O Si O Si O O O Si Si O Si O Si O O Si O O O Si Si O O O Si Si O Si O Si O Si O Si O Si O O Si O Si O O O O Si O O O O O O O O O O Si O Si O Si O O O O O Si O O O O O Hf O Hf Hf Hf Hf O O O O Hf O O Hf O O Hf O O Hf O O Hf O O O Hf O O O O Hf O Hf Hf O O O Hf O Hf O Hf O Hf O O Hf O O O O O O O O O O Hf Hf O Hf O Hf O O Hf O O Sc Sc O Sc O O O Nb O Nb O O O Nb O Nb Sc O O O O O O", "tags": "000101100101110000010110110111000110101010011011010010101100001101010001111121112211212122222212221121112121221222111212111222212112112122122112111111111111111111111111", "positions_angstrom": [[5.747, 2.725, 7.538], [1.735, 3.892, 5.569], [0.318, 4.396, 7.716], [6.41, 2.893, 9.012], [6.294, 5.914, 7.398], [4.581, 3.756, 11.339], [1.243, 3.657, 9.976], [0.259, 4.372, 6.089], [9.318, 0.576, 5.308], [2.622, 7.51, 12.487], [5.131, 6.697, 5.302], [1.185, 8.167, 11.996], [0.545, 4.946, 9.265], [1.094, 4.738, 12.373], [8.843, 1.992, 5.968], [10.344, 5.91, 5.685], [7.461, 5.685, 8.5], [9.013, 8.357, 5.948], [1.593, 8.544, 7.672], [6.866, 8.234, 10.264], [6.5, 4.325, 5.347], [5.774, 9.017, 9.388], [7.234, 9.295, 13.651], [5.953, 2.95, 5.949], [1.738, 7.888, 9.181], [6.23, 7.97, 11.717], [3.918, 0.04, 8.535], [9.93, 5.36, 10.459], [10.174, 5.59, 12.129], [4.301, 8.978, 8.819], [9.634, 3.344, 5.478], [9.035, 6.769, 6.15], [1.346, 0.962, 8.34], [1.535, 3.367, 11.558], [5.176, 3.508, 9.864], [6.416, 5.857, 5.769], [0.862, 8.481, 10.414], [2.049, 9.017, 6.189], [7.08, 1.547, 9.678], [10.226, 0.905, 8.371], [7.232, 6.742, 9.724], [4.352, 7.884, 7.641], [3.193, 3.701, 6.298], [1.478, 6.284, 9.075], [5.821, 8.673, 13.103], [0.735, 9.336, 5.332], [3.204, 8.289, 9.771], [4.574, 5.253, 11.895], [9.304, 1.963, 7.537], [8.164, 0.537, 10.428], [8.743, 6.346, 7.722], [9.842, 10.011, 7.644], [2.505, 9.728, 17.92], [4.4, 3.028, 5.384], [8.004, 9.413, 10.281], [3.531, 5.275, 6.778], [7.289, 3.889, 14.474], [0.845, 2.109, 12.274], [7.236, 1.981, 5.633], [2.794, 10.474, 6.297], [9.833, 9.723, 6.044], [7.792, 6.409, 5.194], [7.875, 0.266, 13.544], [8.147, 0.791, 12.038], [3.943, 6.858, 6.405], [9.643, 0.917, 9.877], [7.516, 4.09, 8.817], [10.496, 7.16, 12.403], [2.828, 7.73, 5.591], [3.059, 2.506, 7.42], [2.815, 0.906, 7.649], [1.224, 9.525, 12.911], [10.296, 0.321, 19.535], [4.871, 0.338, 18.918], [5.924, 2.717, 17.699], [0.164, 10.05, 17.027], [0.479, 5.661, 23.375], [0.464, 4.228, 18.724], [4.282, 3.788, 16.609], [0.308, 2.217, 19.727], [2.23, 8.325, 22.271], [7.478, 5.662, 23.375], [6.945, 7.687, 17.785], [8.993, 2.992, 20.115], [7.479, 6.914, 21.792], [5.859, 3.011, 20.198], [9.228, 8.325, 22.274], [6.213, 5.472, 19.487], [7.476, 4.19, 21.988], [5.725, 3.074, 22.277], [0.477, 9.44, 21.988], [9.226, 4.514, 23.803], [7.479, 0.409, 23.381], [7.476, 1.663, 21.8], [8.758, 5.518, 19.39], [0.478, 0.408, 23.382], [5.733, 9.762, 23.803], [2.228, 4.512, 23.805], [0.465, 3.669, 16.818], [2.723, 7.341, 15.188], [7.481, 9.443, 21.984], [0.554, 1.929, 15.522], [7.472, 7.052, 19.623], [2.355, 4.499, 16.468], [5.723, 1.706, 23.754], [5.647, 8.164, 20.172], [2.226, 6.954, 23.743], [0.321, 5.998, 19.706], [5.728, 6.957, 23.745], [3.977, 5.661, 23.373], [5.616, 0.736, 16.957], [3.974, 4.188, 21.985], [9.226, 9.76, 23.806], [9.23, 1.704, 23.754], [0.485, 9.121, 18.946], [9.456, 8.02, 19.938], [3.968, 9.067, 19.396], [2.225, 1.702, 23.756], [9.277, 0.922, 16.468], [5.725, 4.516, 23.799], [4.186, 2.287, 19.467], [3.463, 1.781, 17.39], [3.779, 7.26, 18.51], [2.226, 3.071, 22.28], [0.478, 6.913, 21.79], [3.978, 6.914, 21.79], [2.23, 9.759, 23.801], [5.197, 7.486, 14.091], [9.23, 6.955, 23.747], [7.63, 4.865, 16.915], [3.941, 4.187, 18.634], [0.478, 1.661, 21.798], [5.579, 2.783, 12.228], [2.295, 2.607, 20.202], [9.226, 3.074, 22.279], [4.108, 5.793, 19.861], [3.975, 1.662, 21.798], [5.731, 8.325, 22.271], [2.144, 8.772, 20.19], [3.98, 0.409, 23.381], [3.982, 9.441, 21.987], [2.357, 0.175, 15.004], [7.5, 3.853, 18.841], [0.478, 4.188, 21.988], [4.845, 2.026, 15.485], [2.538, 6.562, 16.903], [3.038, 8.984, 13.988], [4.634, 9.747, 13.088], [3.788, 6.074, 13.48], [1.04, 1.912, 17.872], [4.813, 5.964, 16.546], [9.072, 2.7, 17.329], [1.974, 0.641, 16.789], [0.884, 7.127, 18.15], [5.842, 2.88, 14.046], [3.129, 3.112, 11.609], [9.06, 5.247, 13.238], [7.5, 7.008, 15.242], [5.918, 7.474, 16.266], [9.266, 0.389, 14.406], [8.347, 5.317, 15.228], [0.722, 0.85, 13.7], [10.117, 5.159, 15.81], [2.208, 5.64, 20.21], [7.504, 0.298, 16.973], [4.528, 4.288, 14.55], [6.86, 1.253, 14.301], [5.138, 9.234, 16.392]]}, "structure_after_r2SCAN": {"cell_angstrom": [10.5, 10.5, 29.0], "elements": "O O O Si O Si O Si O O O Si Si O Si O Si O O Si O O O Si Si O O O Si Si O Si O Si O Si O Si O Si O O Si O Si O O O O Si O O O O O O O O O O Si O Si O Si O O O O O Si O O O O O Hf O Hf Hf Hf Hf O O O O Hf O O Hf O O Hf O O Hf O O Hf O O O Hf O O O O Hf O Hf Hf O O O Hf O Hf O Hf O Hf O O Hf O O O O O O O O O O Hf Hf O Hf O Hf O O Hf O O Sc Sc O Sc O O O Nb O Nb O O O Nb O Nb Sc O O O O O O", "tags": "000101100101110000010110110111000110101010011011010010101100001101010001111121112211212122222212221121112121221222111212111222212112112122122112111111111111111111111111", "positions_angstrom": [[5.747, 2.725, 7.538], [1.735, 3.892, 5.569], [0.318, 4.396, 7.716], [6.387, 2.916, 9.008], [6.294, 5.914, 7.398], [4.577, 3.824, 11.254], [1.436, 3.706, 9.917], [0.259, 4.372, 6.089], [9.318, 0.576, 5.308], [2.615, 7.565, 12.331], [5.131, 6.697, 5.302], [1.139, 8.166, 11.914], [0.652, 4.946, 9.215], [1.124, 4.708, 12.322], [8.843, 1.992, 5.968], [10.344, 5.91, 5.685], [7.461, 5.685, 8.5], [9.013, 8.357, 5.948], [1.593, 8.544, 7.672], [6.908, 8.266, 10.199], [6.5, 4.325, 5.347], [5.819, 9.031, 9.308], [7.267, 9.306, 13.556], [5.953, 2.95, 5.949], [1.77, 7.888, 9.157], [6.254, 7.958, 11.626], [3.918, 0.04, 8.535], [10.002, 5.323, 10.36], [10.215, 5.549, 12.006], [4.32, 8.988, 8.805], [9.634, 3.344, 5.478], [9.035, 6.769, 6.15], [1.346, 0.962, 8.34], [1.616, 3.357, 11.498], [5.09, 3.539, 9.758], [6.416, 5.857, 5.769], [0.817, 8.458, 10.336], [2.049, 9.017, 6.189], [7.051, 1.584, 9.705], [10.226, 0.905, 8.371], [7.277, 6.764, 9.704], [4.352, 7.884, 7.641], [3.193, 3.701, 6.298], [1.574, 6.283, 9.037], [5.848, 8.778, 12.933], [0.735, 9.336, 5.332], [3.217, 8.324, 9.768], [4.441, 5.347, 11.704], [9.304, 1.963, 7.537], [8.152, 0.601, 10.456], [8.743, 6.346, 7.722], [9.842, 10.011, 7.644], [2.765, 9.904, 17.549], [4.4, 3.028, 5.384], [8.007, 9.476, 10.305], [3.531, 5.275, 6.778], [7.659, 3.573, 14.433], [0.828, 2.094, 12.073], [7.236, 1.981, 5.633], [2.794, 10.474, 6.297], [9.833, 9.723, 6.044], [7.792, 6.409, 5.194], [7.882, 0.294, 13.589], [8.107, 0.882, 12.079], [3.943, 6.858, 6.405], [9.629, 0.951, 9.878], [7.516, 4.09, 8.817], [10.509, 7.108, 12.348], [2.828, 7.73, 5.591], [3.059, 2.506, 7.42], [2.815, 0.906, 7.649], [1.154, 9.528, 12.802], [10.237, 0.552, 18.936], [5.065, 0.54, 18.551], [6.026, 2.86, 17.314], [0.462, 10.089, 16.655], [0.678, 5.888, 22.991], [0.7, 4.397, 18.344], [4.425, 3.965, 16.315], [0.472, 2.415, 19.336], [2.429, 8.553, 21.886], [7.677, 5.889, 22.991], [7.2, 7.81, 17.378], [9.222, 3.24, 19.8], [7.678, 7.141, 21.407], [6.062, 3.211, 19.813], [9.427, 8.552, 21.889], [6.39, 5.696, 19.179], [7.676, 4.417, 21.603], [5.924, 3.302, 21.893], [0.676, 9.668, 21.603], [9.426, 4.741, 23.418], [7.679, 0.637, 22.997], [7.675, 1.891, 21.415], [8.94, 5.707, 19.025], [0.677, 0.636, 22.997], [5.932, 9.99, 23.418], [2.427, 4.739, 23.42], [0.622, 3.846, 16.426], [2.748, 7.516, 14.966], [7.68, 9.67, 21.6], [0.605, 2.106, 15.209], [7.665, 7.268, 19.245], [2.492, 4.666, 16.056], [5.922, 1.933, 23.369], [5.885, 8.409, 19.787], [2.425, 7.181, 23.358], [0.495, 6.152, 19.372], [5.927, 7.184, 23.36], [4.176, 5.889, 22.989], [5.862, 0.901, 16.537], [4.174, 4.416, 21.6], [9.425, 9.988, 23.421], [9.429, 1.931, 23.369], [0.672, 9.307, 18.608], [9.635, 8.24, 19.586], [4.188, 9.282, 19.019], [2.424, 1.929, 23.371], [9.53, 1.081, 16.543], [5.924, 4.743, 23.415], [4.377, 2.442, 19.105], [3.533, 1.996, 17.124], [3.948, 7.444, 18.219], [2.425, 3.299, 21.896], [0.677, 7.14, 21.405], [4.177, 7.142, 21.405], [2.43, 9.987, 23.416], [5.133, 7.658, 13.918], [9.43, 7.182, 23.363], [7.62, 5.003, 16.651], [4.116, 4.377, 18.308], [0.677, 1.889, 21.414], [5.777, 3.023, 12.061], [2.465, 2.757, 19.81], [9.425, 3.301, 21.894], [4.302, 5.972, 19.534], [4.174, 1.89, 21.413], [5.93, 8.553, 21.886], [2.34, 9.05, 19.825], [4.179, 0.636, 22.996], [4.182, 9.669, 21.602], [2.464, 0.36, 14.644], [7.67, 4.04, 18.534], [0.677, 4.416, 21.603], [4.777, 2.221, 15.154], [2.673, 6.721, 16.66], [3.091, 9.104, 13.733], [4.696, 9.876, 12.811], [3.801, 6.188, 13.33], [1.078, 2.012, 17.467], [4.858, 6.147, 16.271], [9.21, 2.96, 17.154], [2.174, 0.79, 16.442], [1.037, 7.34, 17.861], [6.026, 2.951, 13.88], [3.205, 3.074, 11.691], [9.016, 5.17, 12.994], [7.463, 6.949, 14.81], [6.041, 7.581, 15.959], [9.26, 0.464, 14.431], [8.384, 5.307, 14.951], [0.657, 0.884, 13.536], [10.148, 5.332, 15.546], [2.385, 5.808, 19.866], [7.711, 0.49, 16.908], [4.967, 4.516, 14.311], [6.726, 1.121, 14.392], [5.332, 9.368, 16.137]]}, "run_times": ["melt and quench of 2 cells with the learned potential PET-MAD, 64 runs (168 atoms): 2,104 to 5,550 s each on 4 vCPUs (AMD EPYC, Intel Xeon).", "r²SCAN relaxation, 128 runs (168 atoms): 101 to 1,248 s each on 16 vCPUs (AMD EPYC, Intel Xeon).", "HSE06 single point, 4 runs (168 atoms): 422 to 907 s each on 16 vCPUs (AMD EPYC, Intel Xeon)."]}